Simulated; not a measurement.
{"formula": "Cr2MoSiO6", "space_group": "P1", "property": "magnetic ground state among collinear orders", "method": {"name": "r²SCAN+U (U = 1 eV on Cr and 2.7 eV on Mo)", "program": "our DFT code", "known_error": "On oxides and halides with a U in our tests, it told rightly whether a magnet has a net moment or is an antiferromagnet in 158 of 184, missed measured ordered moments by 0.3 μB on average, and gave an order to 10 of 11 that really have none. Its competing phases and elements may have used one too. Put on one zero, their energies agreed within 0.13 meV per atom in nine of ten, but about one magnetic run in fifty ended in another state."}, "notes": ["The moments are spins alone, and a site's is that within a sphere whose radius is about 0.4 of its atom's shortest bond. That holds only a third to three quarters of a 4d or 5d ion's spin.", "A label such as Cr1 counts that element's sites, in the structure's order.", "In r²SCAN+U, our DFT code puts Mo₂O₃, of which our lists have no measured sample, 0.2 eV per Mo below a mixture of Mo and MoO₂, with the metal at its fitted energy. VASP, whose U acts on other orbitals, puts it 0.1 eV above. So the energy of a reaction in which trivalent Mo changes its valence is unsure by a few tenths of an eV per Mo, which can bear on the energy above the hull.", "The gap in r²SCAN+U may be too narrow, but a U on Mo or W can also open a gap in a crystal that is really a metal."], "caution": "Some of these results are doubtful; see the notes after them.", "structure": {"cell": {"a": 4.957, "b": 4.966, "c": 5.391, "alpha": 64.11, "beta": 89.34, "gamma": 60.05}, "sites": [["Cr", "1a", 0, 0, 0], ["Cr", "1a", 0.492, 0.0294, 0.4666], ["Mo", "1a", 0.304, 0.4153, 0.8899], ["Si", "1a", 0.8036, 0.4056, 0.405], ["O", "1a", 0.0672, 0.2371, 0.2099], ["O", "1a", 0.1672, 0.2411, 0.6547], ["O", "1a", 0.4711, 0.4822, 0.2122], ["O", "1a", 0.5798, 0.5532, 0.6322], ["O", "1a", 0.7133, 0.853, 0.2055], ["O", "1a", 0.8853, 0.9466, 0.6627]], "relaxed_in": "r²SCAN+U (U = 1 eV on Cr and 2.7 eV on Mo)", "starting_structure": "a calculated one from the Alexandria database"}, "values": {"magnetic_order": "ferrimagnetic", "kind_of_order_is_decided_in_this_method": true, "net_moment_μB_per_formula_unit": 4.0, "magnetisation_T": 0.47, "site_moments_μB": {"Cr1": 3.03, "Cr2": 2.38, "Mo": -1.61, "O2": -0.04, "O6": -0.03}, "list_of_orders": [{"order": "the ground state's order (spins opposed in all of the Cr2–Mo pairs at 2.79 Å, all of the Cr1–Mo pairs at 2.95 Å, all at 3.00 Å, all of the Cr2–Mo pairs at 3.42 Å, none of the Cr1–Cr2 pairs at 3.79 Å and none at 3.91 Å)", "energy_meV_per_magnetic_atom": -174}, {"order": "spins opposed in all of the Cr2–Mo pairs at 2.79 Å, all of the Cr1–Mo pairs at 2.95 Å, all at 3.00 Å, none of the Cr2–Mo pairs at 3.42 Å, all of the Cr1–Cr2 pairs at 3.79 Å and all at 3.91 Å", "energy_meV_per_magnetic_atom": -161}, {"order": "spins opposed in none of the Cr2–Mo pairs at 2.79 Å, all of the Cr1–Mo pairs at 2.95 Å, all at 3.00 Å, all of the Cr2–Mo pairs at 3.42 Å, none of the Cr1–Cr2 pairs at 3.79 Å and none at 3.91 Å", "energy_meV_per_magnetic_atom": -141}, {"order": "parallel spins", "energy_meV_per_magnetic_atom": 0}]}, "ground_state": {"method": "r²SCAN+U", "program": "our DFT code", "energy_above_hull_meV_per_atom": 175}, "notes_on_the_results": {"notes": ["By their coarse meshes of k-points, the list's energies can be several meV off.", "The lowest calculated mixture of competing phases rests on the fitted energy of Mo, with which that metal's compounds are usually off by 0.1 eV for each of its atoms, and seldom by over 0.3. Alloys and other metal-rich compounds of Mo are left out in r²SCAN+U, and one of them might lower the mixture.", "Spins are opposed in all of the Cr2–Mo pairs at 2.70 Å and in all of the Cr1–Mo pairs at 2.86 Å.", "This is the lowest state found from 32 collinear starts. The list's distances and energies, per Cr or Mo atom, are from rougher runs with fewer k-points, on the structure relaxed from parallel spins. With the two compared states relaxed and with the full k-points, this state lies 206 meV per Cr or Mo atom below parallel spins. The list leaves out further states, from −137 up.", "The electrons with a U may settle in several states, and this is the lowest that a search found in this cell."]}}